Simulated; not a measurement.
{"formula": "CoO2", "space_group": "Pnma", "property": "electric field gradients and quadrupole couplings", "method": {"name": "r²SCAN+U (U = 2.3 eV on Co)", "program": "dft", "known_error": "In our tests on 74 crystals, none a known magnet or with a U, 83 quadrupole couplings lay typically 10% from the measured ones, but small ones can be far off, and in four salts with nearly degenerate d orbitals Fe's Mössbauer splittings were mostly 1.6 to 3 times too large."}, "notes": ["The gradients are for atoms at rest. Vzz is the tensor's principal value of largest size. A coupling is the size of eQVzz/h, for the isotope's tabulated quadrupole moment Q (Stone, IAEA, INDC(NDS)-0833, 2021). A site's number counts its element's sites in the structure's order.", "The gradients are those of the magnetic state, whose order, uneven filling of the orbitals or slight distortion can give a site a gradient or an asymmetry that the structure's symmetry forbids. Where it makes a site's atoms differ, the largest is given. An NQR line leaves out the hyperfine field of that order, which would split it.", "The remaining notes are on the crystal's structure and ground state.", "In our tests on oxides, the gap in r²SCAN with a U missed measured ones by 0.5 eV on average, and was about as often too wide as too narrow.", "r²SCAN+U can choose the wrong magnetic order, or give one to a crystal that really has none."], "caution": "The crystal's structure or ground state is in some doubt; see the notes after the results.", "values": {"sites": {"Co1": {"Vzz_1e21_V_per_m2": -10.8, "asymmetry": 0.06, "Vzz_axis": "along b", "isotope": "59Co", "quadrupole_coupling_size_MHz": 110, "highest_NQR_line_MHz": 23.5}, "Co2": {"Vzz_1e21_V_per_m2": -10.7, "asymmetry": 0.33, "Vzz_axis": "along b", "isotope": "59Co", "quadrupole_coupling_size_MHz": 109, "highest_NQR_line_MHz": 23.1}, "O1": {"Vzz_1e21_V_per_m2": -3.76, "asymmetry": 0.39, "isotope": "17O", "quadrupole_coupling_size_MHz": 2.33, "highest_NQR_line_MHz": 0.679}, "O2": {"Vzz_1e21_V_per_m2": -6.99, "asymmetry": 0.55, "isotope": "17O", "quadrupole_coupling_size_MHz": 4.33, "highest_NQR_line_MHz": 1.23}, "O3": {"Vzz_1e21_V_per_m2": -3.79, "asymmetry": 0.4, "isotope": "17O", "quadrupole_coupling_size_MHz": 2.35, "highest_NQR_line_MHz": 0.684}, "O4": {"Vzz_1e21_V_per_m2": -8.34, "asymmetry": 0.46, "isotope": "17O", "quadrupole_coupling_size_MHz": 5.16, "highest_NQR_line_MHz": 1.49}}}, "structure": {"cell": {"a": 8.225, "b": 2.835, "c": 9.845}, "sites": [["Co", "4c", 0.0567, 0.25, 0.1149], ["Co", "4c", 0.0836, 0.25, 0.6027], ["O", "4c", 0.0829, 0.25, 0.9297], ["O", "4c", 0.3014, 0.25, 0.6474], ["O", "4c", 0.3843, 0.25, 0.9809], ["O", "4c", 0.4715, 0.25, 0.2142]], "relaxed_in": "r²SCAN+U (U = 2.3 eV on Co)", "starting_structure": "a calculated one from the Materials Project"}, "ground_state": {"method": "r²SCAN+U", "program": "dft", "energy_above_hull_meV_per_atom": 180, "magnetic_order": "antiferromagnetic"}, "notes_on_the_results": {"notes": ["By Löwdin's projections, Co1's d orbitals hold 7.10 electrons, and dxy + dx²−y² − (dxz + dyz)/2 − dz² is −0.32, with z along the axis of Vzz; Co2's d orbitals hold 7.10 electrons, and dxy + dx²−y² − (dxz + dyz)/2 − dz² is −0.30, with z along the axis of Vzz. These counts move charge from anions to cations, so they compare only between sites with like neighbours, and to about 0.03 electron. A positive imbalance makes Vzz more positive, but uneven p orbitals, which aren't counted, often outweigh it.", "The remaining notes are on the crystal's structure and ground state.", "Another structure of this formula, one from our own calculations in space group Pnnm, lies 52 meV per atom below the crystal.", "Another structure of this formula, in space group C2/m, lies 29 meV per atom below the crystal.", "The electrons with a U may settle in several states, and this is the lowest that a search found in this cell."]}, "run_times": {"this_property": ["r²SCAN+U single point with electric field gradients (24 atoms, 240 k-points, spin-polarised): 2.1 min on 16 vCPUs (Intel Xeon).", "r²SCAN+U single point (24 atoms, 240 k-points, spin-polarised): 3.2 min on 16 vCPUs (Intel Xeon).", "Together these used 85 vCPU-minutes."]}}